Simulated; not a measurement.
{"formula": "Ca2Ir3Ga5", "space_group": "Ibam", "property": "electric field gradients and quadrupole couplings", "method": {"name": "r²SCAN", "program": "dft", "known_error": "These runs use's own PAW data, which differ from the ground state's."}, "notes": ["The gradients are for atoms at rest. Vzz is the tensor's principal value of largest size. A coupling is the size of eQVzz/h, for the isotope's tabulated quadrupole moment Q (Stone, IAEA, INDC(NDS)-0833, 2021). A site's number counts its element's sites in the structure's order.", "Spin–orbit coupling is left out, which can move the gradients at and beside Ir. In our tests it moved some heavy elements' by next to nothing, and Bi's in Bi₂Se₃ by over half."], "caution": "Some of these results are doubtful; see the notes after them.", "structure": {"cell": {"a": 9.736, "b": 12.756, "c": 5.809}, "sites": [["Ca", "8j", 0.2289, 0.3543, 0], ["Ir", "4a", 0, 0, 0.25], ["Ir", "8j", 0.0827, 0.6497, 0], ["Ga", "4b", 0.5, 0, 0.25], ["Ga", "8g", 0, 0.2027, 0.25], ["Ga", "8j", 0.182, 0.0828, 0]], "relaxed_in": "r²SCAN", "starting_structure": "a guess, made by putting other elements into another crystal's structure, and relaxing or resizing it with learned potentials"}, "values": {"sites": {"Ca": {"Vzz_1e21_V_per_m2": 2.2, "asymmetry": 0.45, "isotope": "43Ca", "quadrupole_coupling_size_MHz": 2.17, "highest_NQR_line_MHz": 0.455}, "Ir1": {"Vzz_1e21_V_per_m2": 11.1, "asymmetry": 0.64, "Vzz_axis": "along a", "isotope": "191Ir", "quadrupole_coupling_size_MHz": 218, "highest_NQR_line_MHz": 116}, "Ir2": {"Vzz_1e21_V_per_m2": -13.4, "asymmetry": 0.55, "Vzz_axis": "at 39° to its shortest bond (to Ga)", "isotope": "191Ir", "quadrupole_coupling_size_MHz": 264, "highest_NQR_line_MHz": 139}, "Ga1": {"Vzz_1e21_V_per_m2": 9.49, "asymmetry": 0.93, "isotope": "69Ga", "quadrupole_coupling_size_MHz": 39.3, "highest_NQR_line_MHz": 22.3}, "Ga2": {"Vzz_1e21_V_per_m2": -11.5, "asymmetry": 0.99, "isotope": "69Ga", "quadrupole_coupling_size_MHz": 47.4, "highest_NQR_line_MHz": 27.3}, "Ga3": {"Vzz_1e21_V_per_m2": -12.9, "asymmetry": 0.98, "isotope": "69Ga", "quadrupole_coupling_size_MHz": 53.4, "highest_NQR_line_MHz": 30.7}}}, "ground_state": {"method": "r²SCAN", "program": "dft", "energy_above_hull_meV_per_atom": 0, "magnetic_order": "none"}, "notes_on_the_results": {"notes": ["By Löwdin's projections in the DFT code, Ir1's d orbitals hold 8.07 electrons, and dxy + dx²−y² − (dxz + dyz)/2 − dz² is −0.02, with z along the axis of Vzz; Ir2's d orbitals hold 8.18 electrons, and dxy + dx²−y² − (dxz + dyz)/2 − dz² is +0.17, with z along the axis of Vzz. These counts move charge from anions to cations, so they compare only between sites with like neighbours, and to about 0.03 electron. A positive imbalance makes Vzz more positive, but uneven p orbitals, which aren't counted, often outweigh it.", "The gradient at Ir1 and Ir2 is less sure than the known error says.", "At Ca, Ga1, Ga2 and Ga3, a coarser mesh of k-points may change the gradient by up to a quarter, or by 0.04 × 10²¹ V/m² where it is small.", "Where the asymmetry is near 1, Vzz's sign and axis say little."]}, "run_times": {"this_property": ["r²SCAN single point with electric field gradients (20 atoms, 576 k-points): 1.9 min on 4 vCPUs (Intel Xeon).", "r²SCAN single point with electric field gradients on a coarser k-mesh as a check (20 atoms, 288 k-points): 2.0 min on 4 vCPUs (Intel Xeon).", "r²SCAN single point (20 atoms, 288 k-points): 37 s on 16 vCPUs (Intel Xeon).", "Together these used 26 vCPU-minutes."]}}